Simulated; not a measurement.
{"formula": "Ta4V2C3As3", "space_group": "C2/c", "property": "orbital make-up of the electronic states", "method": {"name": "r²SCAN, with Löwdin's projections of the states", "program": "our DFT code", "known_error": "In our tests on 61 crystals, our DFT code and VASP agreed within 0.05 eV on a centre and 1 point on a share nine times in ten, but another choice of orbitals often changes a share by 10 to 60% of itself, and typically moves a centre by 0.1 eV, or by 0.3 for an early metal's d and 0.7 for a metal's p."}, "notes": ["Our DFT code projects the states on free atoms' orbitals, made orthogonal by Löwdin's method, and our own script averages over energy, so counts and shares are approximate.", "A shell's centre is the mean energy of the middle 80% of its filled states, over all its element's atoms, and its marks are the means around their 10% and 90% points. Its count includes its share of the bonds, so a formally empty shell has one too.", "Energies are from the Fermi level, and states are counted down to −17 eV. A shell may have gaps between its marks, so its centre is a mean and needn't be a level. Weight in a distant band can pull a mark far out, and the centre too.", "Densities of states are of both spins, and are converged to about 5%, except beside narrow peaks and in dips. Those at the Fermi level are averaged over about 0.1 eV, so beside a steep edge they take in its tail.", "The rest of the states lies in shells that aren't named, such as most elements' outer s, or in no orbital, as between the atoms. Most metals' empty p shells aren't projected on, so their neighbours' counts and shares take in part of that weight.", "These states are calculated without spin–orbit coupling, which would split Ta 5d."], "caution": "The crystal's structure or ground state is in some doubt; see the notes after the results.", "values": {"filled_shells": {"Ta 5d": {"electrons_per_atom": 3.9, "centre_eV": null, "lower_mark_eV": null, "upper_mark_eV": -1.1}, "V 3d": {"electrons_per_atom": 3.9, "centre_eV": -2.71, "lower_mark_eV": -6.6, "upper_mark_eV": -0.4}, "C 2p": {"electrons_per_atom": 3.3, "centre_eV": -5.0, "lower_mark_eV": -6.9, "upper_mark_eV": -3.2}, "As 4s": {"electrons_per_atom": 1.5, "centre_eV": -12.18, "lower_mark_eV": -13.8, "upper_mark_eV": -8.4}, "As 4p": {"electrons_per_atom": 3.7, "centre_eV": -4.33, "lower_mark_eV": -7.1, "upper_mark_eV": -1.6}}, "states_at_the_fermi_level_per_eV_per_atom": 0.45, "mean_states_per_eV_per_atom_in_ranges_from_the_fermi_level": {"−1.5 to 0 eV": 0.36, "−0.3 to 0 eV": 0.34, "0 to 0.3 eV": 0.5, "0 to 1.5 eV": 0.56}, "shares_at_the_fermi_level_percent": {"V 3d": 49, "Ta 5d": 35, "As 4p": 8, "C 2p": 4, "As 4s": 1, "the rest": 3}, "states_at_the_fermi_level_per_eV_per_atom_of_its_element": {"Ta 5d": 0.47, "V 3d": 1.33, "C 2p": 0.071, "As 4s": 0.015, "As 4p": 0.14}}, "structure": {"cell": {"a": 9.795, "b": 5.654, "c": 12.119, "beta": 105.65}, "sites": [["Ta", "8f", 0.1153, 0.0873, 0.0967], ["Ta", "8f", 0.2196, 0.0812, 0.4033], ["V", "8f", 0.0512, 0.4191, 0.9129], ["C", "4c", 0.25, 0.25, 0], ["C", "8f", 0.0834, 0.2504, 0.5], ["As", "4e", 0, 0.8945, 0.25], ["As", "8f", 0.1555, 0.4277, 0.2504]], "relaxed_in": "r²SCAN", "starting_structure": "a calculated one from the Open Quantum Materials Database"}, "ground_state": {"method": "r²SCAN", "program": "our DFT code", "energy_above_hull_meV_per_atom": 23, "magnetic_order": "antiferromagnetic"}, "notes_on_the_results": {"notes": ["Part of Ta 5d lies far down, among the s bands, which pull its lower mark down to −9.9 eV, and can pull its centre too, which comes out at −4.17 eV, so neither is given as a value.", "Within 1.5 eV of the Fermi level the density of states, per eV and atom and averaged over about 0.1 eV, is highest (0.78) at the upper end of that range. Within 1.5 eV of the Fermi level it is lowest (0.24) at −0.85 eV.", "The remaining notes are on the crystal's structure and ground state.", "Only some starts reach its moments, and DFT often gives such a metal moments that the real one lacks, so this one's may not be real."]}, "run_times": {"this_property": ["Our DFT code, r²SCAN single point with density of states (24 atoms, 8×8×8 k-mesh, 14×14×14 k-mesh for the density of states, spin-polarised): 22 min on 16 vCPUs (AMD EPYC)."]}}